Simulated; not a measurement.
{"what": "Modifying a surface, as before an etch: added O, on bare Ir(111)", "coverage": "4 O atoms in the cell, which is 5.2 per nm², or 1/3 for each (1×1) cell of the unreconstructed face", "series": "The coverage changes, through 1, 3, 4, 6, 9, 12 and 18 in the cell.", "method": "Plane-wave PAW DFT in our DFT code, with a smooth cutoff centred on 570 eV, a shifted 4×4 mesh, a dipole correction, and Gaussian smearing of 0.2 eV, extrapolated to zero. Slabs and gases were relaxed in r²SCAN+rVV10. RPBE and rev-vdW-DF2 are single points on the r²SCAN+rVV10 structures and lattice, and of those only rev-vdW-DF2 has dispersion. The cell keeps the untreated lattice, so a modified layer can be strained. Energies have no zero-point, thermal or spin–orbit terms, and none is a barrier. Each slab's energy had a search for lower electronic states, spin-polarised ones included. Each gas is the lowest of a few shapes, in each functional's own lowest spin, which needn't be the measured ground state.", "starting_surface": "Ir₆₀, over 76.4 Å². The slab was cut from the bulk crystal, with 5 atomic layers. The lowest 2 are held at the bulk's places.", "search": "Basin hopping with short anneals, on the learned potentials PET-MAD-XS and PET-MAD-S (1.6), which have no spin, tried 9,405 structures, with the added atoms on the surface, in its bonds and beneath it. The lowest structures with other added elements were also tried here, first on a learned potential. The surface's own atoms could move, but none was added or lost. A structure didn't count if a molecule had come off, if two like added atoms had bonded, if one lay among the held atoms, or if it stood over 6 Å above the starting top. DFT calculated 16 of them and relaxed 6, with PET-MAD-S choosing the optimiser's steps. DFT ranked them without spin, apart from the few that had a search for lower states. The lowest in this cell needn't be the real surface's form, nor one that it can reach.", "known_errors": "This kind's check against measurements passed for structures, and missed for energies and levels. In r²SCAN+rVV10, 25 bond lengths of adatoms on metals, Si and Ge were off by a mean 1.3% (0.03 Å), and the commonest site was right in all 30 layers, though for I on Ni(100) the lowest structure was a rebuilt one, and not the measured overlayer. It overbound H, O, Cl and I on metals by a mean 12% of the bond to the free atom (0.41 eV in 14 cases, against a mark of 8%), and by 28% in the four with a halogen. On those 14, rev-vdW-DF2 erred by 12% and RPBE by 5%. They take the lowest calculated coverage, which can be below the measured one. In r²SCAN+rVV10, eight changes of a work function, ionisation energy or electron affinity were off by a mean 38% (0.51 eV, against a mark of 25%), and 11 of 12 measured signs were right. The largest error was 87% (2.6 eV), for O on diamond, where the search found a rebuilt layer that the real surface needn't have. Against nine measured enthalpies of reactions among main-group gases, the bare electronic energies were off by a mean 2% (0.16 eV) in r²SCAN+rVV10, 8% in RPBE, 5% in rev-vdW-DF2 and 2% in HSE06. Against four of tungsten's fluorides, which also lack spin–orbit coupling, r²SCAN+rVV10 overbound by a mean 7% (0.9 eV). Removal energies haven't been checked against measurements, and aren't etch rates. They can jump by several eV between coverages, with how well the hole heals. Of about 1,600 whose remaining atoms another calculation also reached, a fifth were over 10% lower with the rest in its lowest known form. RPBE's removal energies can be far below the others'. In one test each on Si, TiN and HfO₂, relaxing the slabs in RPBE at its own volume raised them by 1, 5 and 19% (up to 0.65 eV), which closed under a fifth of that difference. A second search, twice as hard and from another seed, ended over 0.05 eV a cell above or below the first in 3 of 78 plain overlayers, and in 33 of 76 rebuilt layers. Those 33 differed by a median 3% of the mean reaction energy (0.04 eV), and four by over 10%. On the same structures and one k-point, VASP differed from our DFT code by a mean 0.7% in both 173 reaction energies (0.01 eV) and 100 removal energies (0.03 eV).", "lowest_structure_in_r²SCAN+rVV10": "The added atoms lie on the surface, and break none of its back bonds.", "reaction_energies_eV (negative is downhill)": [{"reaction": "1/2 O₂(g) → O(surface)", "mean_from_the_starting_surface": {"r²SCAN+rVV10": -1.89, "RPBE": -1.34, "rev-vdW-DF2": -1.82}, "methods_on_its_sign": "they agree", "mean_from_3_to_4_in_the_cell": {"r²SCAN+rVV10": -1.79, "RPBE": -1.17, "rev-vdW-DF2": -1.68}}, {"reaction": "O(g) → O(surface)", "mean_from_the_starting_surface": {"r²SCAN+rVV10": -4.73, "RPBE": -4.23, "rev-vdW-DF2": -4.9}, "methods_on_its_sign": "they agree"}, {"reaction": "H₂O(g) → O(surface) + H₂(g)", "mean_from_the_starting_surface": {"r²SCAN+rVV10": 0.59, "RPBE": 1.02, "rev-vdW-DF2": 0.61}, "methods_on_its_sign": "they agree"}], "taking_off_an_atom": {"about": "The energy to take one atom of the surface into the gas, alone or with ligands from within 5 Å. PET-MAD-S ranked up to 12 unlike atoms that have enough within that reach, mostly with only their own and the nearest others, and DFT relaxed what the easiest of those left behind. That had no further search, so each value is an upper bound on its reaction's energy in this cell. A lone atom was taken from a modified site. Bonds and moves are net changes, since a like atom can drop into the hole. Only these products were tried.", "from_this_surface": [{"leaves_as": "Ir(g)", "its_unpaired_electrons_in_r²SCAN+rVV10": 3, "energy_eV": {"r²SCAN+rVV10": 8.67, "RPBE": 7.18, "rev-vdW-DF2": 8.63}, "methods_on_the_sign": "they agree", "bonds_cut": {"Ir–Ir": 9, "Ir–O": 2}, "atoms_tried": 3, "largest_move_of_the_rest_Å": 0.16}, {"leaves_as": "IrO₂(g)", "its_unpaired_electrons_in_r²SCAN+rVV10": 1, "energy_eV": {"r²SCAN+rVV10": 7.12, "RPBE": 4.61, "rev-vdW-DF2": 6.36}, "methods_on_the_sign": "they agree", "bonds_cut": {"Ir–Ir": 9, "Ir–O": 5}, "its_ligands": "It had 1 of its 2 ligands, and took 1 from other atoms.", "atoms_tried": 4, "largest_move_of_the_rest_Å": 0.18}, {"leaves_as": "IrO₃(g)", "its_unpaired_electrons_in_r²SCAN+rVV10": 1, "energy_eV": {"r²SCAN+rVV10": 7.19, "RPBE": 4.33, "rev-vdW-DF2": 6.35}, "methods_on_the_sign": "they agree", "bonds_cut": {"Ir–Ir": 9, "Ir–O": 9}, "its_ligands": "It had none of its 3 ligands, and took 3 from other atoms.", "atoms_tried": 4, "largest_move_of_the_rest_Å": 0.16, "with_the_rest_in_its_lowest_known_form": {"about": "Another calculation reached a lower structure of the remaining atoms, by taking Ir off the surface with added O (1 in the cell). Getting there from this one may take several hops, which weren't calculated.", "energy_eV": {"r²SCAN+rVV10": 6.88, "RPBE": 4.02, "rev-vdW-DF2": 6.07}}}], "from_the_starting_surface": [{"leaves_as": "Ir(g)", "its_unpaired_electrons_in_r²SCAN+rVV10": 3, "energy_eV": {"r²SCAN+rVV10": 9.39, "RPBE": 8.04, "rev-vdW-DF2": 9.35}, "methods_on_the_sign": "they agree", "bonds_cut": {"Ir–Ir": 9}, "atoms_tried": 1, "largest_move_of_the_rest_Å": 0.05}]}, "the_modified_layer": {"about": "All in r²SCAN+rVV10, as means over each group. For the surface's own atoms, two numbers are the values before and after the modification. Bonds are judged by distance. A back bond joins two of the starting surface's atoms, other than H and terminal groups, and counts as broken once it's 25% longer or another atom has gone into it. ICOHP (more negative for a stronger covalent bond, and not a bond energy) and the bond order ICOBI come from our DFT code's own, still provisional projection, and compare only between bonds of the same elements. Bader's charges are left out where their basins are in doubt. Löwdin's depend on the projection, and show only trends.", "added_atoms": [{"atoms": "4 O, bonded to 3 Ir, in an fcc hollow", "height_over_those_Å": 1.27, "Bader_charge_e": -0.8, "Löwdin_charge_e": -0.63, "O–Ir": {"length_Å": 2.04, "ICOHP_eV": -3.29, "ICOBI": 0.44}}], "lowest_and_highest_added_atom_over_the_starting_top_Å": [1.34, 1.34], "mean_distance_to_the_nearest_like_added_atom_Å": {"O": 2.85}, "the_surface's_atoms": [{"atoms": "8 Ir, bonded to 1 O of the added atoms", "rise_Å": 0.04, "Bader_charge_e": [-0.07, 0.24], "change_of_Löwdin_charge_e": 0.23, "back_bonds_an_atom": {"before": 9.0, "kept": 9.0}, "kept_back_bonds": {"to": "Ir", "length_Å": [2.699, 2.712], "ICOHP_eV": [-1.53, -1.39], "ICOBI": [0.277, 0.251]}}, {"atoms": "2 Ir, bonded to 2 O of the added atoms", "rise_Å": 0.13, "Bader_charge_e": [-0.07, 0.46], "change_of_Löwdin_charge_e": 0.39, "back_bonds_an_atom": {"before": 9.0, "kept": 9.0}, "kept_back_bonds": {"to": "Ir", "length_Å": [2.699, 2.748], "ICOHP_eV": [-1.53, -1.23], "ICOBI": [0.277, 0.229]}}], "broken_back_bonds_in_the_cell": 0}, "levels_eV": {"work_function_before_and_after": {"r²SCAN+rVV10": [5.65, 6.03], "RPBE": [5.36, 5.67], "rev-vdW-DF2": [5.77, 6.08]}, "its_change": {"r²SCAN+rVV10": 0.38, "RPBE": 0.31, "rev-vdW-DF2": 0.31}}, "other_structures": {"others_that_r²SCAN+rVV10_relaxed_to_within_0.01_to_0.2_eV_a_cell": 3, "some_with_other_sites_or_bonds (which needn't be the next lowest)": [{"r²SCAN+rVV10_energy_above_this_one_eV_a_cell": 0.73, "added_atoms": "4 O bonded to 3 Ir. Broken bonds of the surface's own: 48. New ones: 48."}]}, "structure": {"about": "Relaxed in r²SCAN+rVV10, in Cartesian Å, and without its 36 deepest atoms.", "cell": [[9.391, 0.0, 0.0], [-4.695, 8.133, 0.0], [0.0, 0.0, 28.0]], "added": ["O 2.29 4.10 12.14", "O 9.33 0.04 12.14", "O 4.76 2.68 12.14", "O -2.29 6.74 12.14"], "others": ["Ir 1.62 0.09 10.92", "Ir 3.96 4.16 10.92", "Ir 6.31 2.69 10.84", "Ir -0.73 6.76 10.84", "Ir 8.57 1.39 10.84", "Ir 1.53 5.46 10.84", "Ir -3.11 5.43 10.84", "Ir 3.94 1.36 10.84", "Ir 1.56 2.73 10.84", "Ir 3.91 6.80 10.84", "Ir -0.80 4.04 10.77", "Ir 1.55 8.10 10.77", "Ir 0.79 1.35 8.65", "Ir 3.14 5.42 8.65", "Ir 5.47 4.07 8.65", "Ir 3.13 0.00 8.65", "Ir 7.82 2.70 8.64", "Ir 0.78 6.77 8.64", "Ir 0.78 4.06 8.60", "Ir 3.13 8.13 8.60", "Ir -1.57 5.42 8.60", "Ir 5.47 1.35 8.60", "Ir 5.48 6.77 8.60", "Ir 3.13 2.71 8.60"]}, "run_times": ["r²SCAN+rVV10 relaxation of the starting surface in our DFT code, with other functionals' single points (60 atoms): 1,848 s on 16 vCPUs (AMD EPYC).", "r²SCAN+rVV10 relaxations of a gas in our DFT code, with other functionals' single points, 7 runs (1 to 4 atoms): 29 to 1,806 s each on 8 vCPUs (AMD EPYC).", "relaxations with the treatment undone, on the learned potential PET-MAD-S (1.6): 21 s on 32 vCPUs (Intel Xeon).", "r²SCAN+rVV10 relaxations of the surfaces that products leave behind, in our DFT code, with other functionals' single points, 2 runs (59 to 60 atoms): 1,747 to 3,132 s each on 32 vCPUs (AMD EPYC, Intel Xeon).", "basin hopping on the learned potentials PET-MAD-XS and PET-MAD-S (1.6), 2 runs (64 atoms): 695 to 928 s each on 16 vCPUs (AMD EPYC).", "r²SCAN+rVV10 relaxations of a coverage's candidates in our DFT code, with other functionals' single points (64 atoms): 2,472 s on 32 vCPUs (AMD EPYC).", "relaxations with a learned potential, and not DFT (64 atoms): 1 s on one shared H100."]}